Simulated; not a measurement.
{"material": "amorphous Al₀.₈Zn₀.₂O₁.₄ on GaN", "family": "amorphous insulators on GaN and silicon carbide", "design": {"channel": "GaN", "host": "Al", "guest": "Zn", "share": 0.2, "nitrogen": 0}, "what": "one cell of amorphous Al₀.₈Zn₀.₂O₁.₄", "formula": "Al44Zn11O77", "method": "Quenched from the melt with the learned potential PET-MAD, which also gave the vibrations, and relaxed with its cell in r²SCAN (our DFT code). The gap with vibrations is from one snapshot, so its difference from the gap at rest is noisy. A gap is at Γ. It passes over one filled level for every 20 anions, and up to as many empty ones that are spread over fewer than ten atoms. Our DFT code is version 0.2.0, and VASP is version 6.6.1, in our patched build r10. PET-MAD gives forces in two ways, as the gradient of its energy and by a quicker direct prediction, which needn't agree with it. This cell was quenched with the gradient, and the glasses in the method's own check against measurements with the direct forces. The optical permittivity is from r²SCAN in VASP.", "check_against_measurements": {"summary": "Barriers for holes were compared with 18 photoemission values from three groups, mostly of simple oxides on GaN. A change of insulator within one group's values was 0.63 eV off, against 1.03 eV for predicting no change, but among the metal oxides alone it was hardly better than predicting no change. Barriers for electrons failed the same check (1.6 eV off, no better than no change), and oxynitrides, the interface's own dipole and the other properties are unchecked.", "properties": {"barrier for holes": {"bar": "missed, with an error in a change of 0.63 eV, where 0.5 was allowed and predicting no change gives 1.03", "least_change_taken_as_resolved": "0.65 eV"}}, "failed": {"barrier for electrons": "an error in a change of 1.63 eV, against a bar of 0.50 and 1.60 for predicting no change"}}, "known_limit": "Against 12 measured cases on GaN and SiC, ten of this method's conduction edges were within about 0.8 eV, as often high as low. MgO's was about 3 eV too low, and that of an oxide of Al and Ti 1.5 eV too high. So a change in the barrier for electrons between insulators was no better than predicting none.", "caveats": ["By our own rule, a cell is partly crystallised if its cations' strongest Bragg peak is over half a perfect crystal's. Glassy ones have 0.15 to 0.4 of it, and some lie between.", "The hybrid's gaps of these glasses can miss those of real films by about 2 eV either way. Silica's is 9.9 eV against a measured 8.9 (Afanas'ev and Stesmans, 2000), and MgO's barriers on GaN are 2.3 eV for holes and 0.1 for electrons, against a measured 1.2 and 2.8 (Supardan and colleagues, 2019)."], "quench_ps": 14.7, "partly_crystallised": false, "density_g_cm3": 3.416, "optical_permittivity_zz": 2.826, "gap_ev": {"r2scan": 3.646, "hse06": 4.843, "dielectric_dependent_pbe0": 6.631, "dielectric_dependent_pbe0_with_vibrations": 6.296}, "cations": {"Al": {"anions_around": 4.409, "median_bond_angstrom": 1.795}, "Zn": {"anions_around": 3.818, "median_bond_angstrom": 1.973}}, "largest_force_left_ev_angstrom": 0.037, "structure_from_learned_potential": {"lattice_angstrom": [[11.535, 0.0, 0.0], [0.0, 11.535, 0.0], [0.0, 0.0, 11.535]], "sites_fractional": [["O", 0.4324, 0.5685, 0.1292], ["O", 0.9729, 0.1975, 0.5125], ["O", 0.937, 0.8268, 0.2901], ["Al", 0.5053, 0.3643, 0.6361], ["Al", 0.326, 0.0334, 0.9402], ["Zn", 0.4936, 0.9832, 0.2232], ["O", 0.5739, 0.5693, 0.9083], ["O", 0.2392, 0.7147, 0.1429], ["Al", 0.7815, 0.4558, 0.4334], ["O", 0.7007, 0.459, 0.3009], ["Al", 0.881, 0.4775, 0.7725], ["Zn", 0.5027, 0.5774, 0.748], ["O", 0.5095, 0.3589, 0.2176], ["Al", 0.0337, 0.2957, 0.925], ["Zn", 0.8472, 0.01, 0.7526], ["O", 0.848, 0.7807, 0.8676], ["Al", 0.2372, 0.2223, 0.0388], ["Zn", 0.18, 0.4253, 0.2651], ["O", 0.9681, 0.2137, 0.0316], ["Al", 0.2752, 0.879, 0.3859], ["Al", 0.5488, 0.5104, 0.2278], ["Al", 0.4259, 0.8357, 0.0076], ["O", 0.1718, 0.3387, 0.9707], ["Zn", 0.2081, 0.714, 0.58], ["O", 0.4861, 0.6001, 0.3283], ["O", 0.7685, 0.321, 0.5006], ["Al", 0.2867, 0.2839, 0.4775], ["O", 0.3619, 0.3674, 0.5862], ["O", 0.5907, 0.9346, 0.7213], ["O", 0.1704, 0.9039, 0.2802], ["O", 0.799, 0.5579, 0.8964], ["O", 0.1914, 0.5925, 0.9311], ["O", 0.337, 0.7445, 0.3542], ["O", 0.6523, 0.6245, 0.1531], ["O", 0.8712, 0.6378, 0.2565], ["Zn", 0.7031, 0.9397, 0.406], ["O", 0.8397, 0.4487, 0.1029], ["Al", 0.9893, 0.5631, 0.5741], ["Zn", 0.8498, 0.2847, 0.1165], ["Al", 0.1876, 0.8602, 0.134], ["O", 0.0549, 0.3066, 0.3113], ["O", 0.2037, 0.3997, 0.7506], ["Al", 0.649, 0.7831, 0.116], ["Al", 0.2731, 0.4936, 0.636], ["O", 0.7852, 0.1253, 0.646], ["O", 0.2499, 0.0042, 0.814], ["O", 0.2563, 0.2174, 0.189], ["O", 0.6177, 0.7951, 0.954], ["O", 0.5925, 0.0366, 0.47], ["Al", 0.1423, 0.6147, 0.0723], ["O", 0.4711, 0.9656, 0.9341], ["Al", 0.2389, 0.4552, 0.8863], ["O", 0.3398, 0.6006, 0.5454], ["O", 0.9713, 0.4309, 0.8961], ["Al", 0.4429, 0.059, 0.4652], ["Al", 0.3966, 0.2588, 0.274], ["O", 0.8016, 0.7973, 0.082], ["O", 0.0447, 0.0784, 0.2148], ["Al", 0.3877, 0.686, 0.219], ["O", 0.3007, 0.9235, 0.0517], ["O", 0.0081, 0.9687, 0.4542], ["Al", 0.9373, 0.8546, 0.5304], ["O", 0.5012, 0.3674, 0.788], ["O", 0.3919, 0.9696, 0.3534], ["Al", 0.4533, 0.3096, 0.9176], ["O", 0.8648, 0.011, 0.0858], ["O", 0.3333, 0.5694, 0.7662], ["O", 0.743, 0.9908, 0.8897], ["Al", 0.849, 0.9062, 0.9667], ["Al", 0.9316, 0.7589, 0.1524], ["O", 0.5395, 0.7379, 0.527], ["O", 0.1155, 0.7519, 0.7789], ["Al", 0.6469, 0.6382, 0.5792], ["Al", 0.7098, 0.6852, 0.869], ["O", 0.126, 0.044, 0.656], ["O", 0.1588, 0.0981, 0.9914], ["O", 0.654, 0.931, 0.1979], ["Al", 0.7389, 0.2745, 0.6443], ["O", 0.3871, 0.0096, 0.5977], ["Zn", 0.6545, 0.4192, 0.8788], ["O", 0.7968, 0.8265, 0.4699], ["Al", 0.8625, 0.708, 0.3922], ["Al", 0.0106, 0.0577, 0.0534], ["Al", 0.0158, 0.3335, 0.4558], ["O", 0.1381, 0.5636, 0.5962], ["O", 0.4086, 0.2005, 0.4214], ["O", 0.4816, 0.1475, 0.1896], ["O", 0.98, 0.0011, 0.8909], ["Zn", 0.6141, 0.072, 0.6346], ["O", 0.6536, 0.6802, 0.726], ["O", 0.9797, 0.7068, 0.4968], ["O", 0.0427, 0.8738, 0.0901], ["Al", 0.0792, 0.0876, 0.5193], ["Al", 0.2605, 0.9466, 0.6631], ["O", 0.3642, 0.1877, 0.9564], ["Al", 0.7632, 0.0451, 0.1917], ["Al", 0.2578, 0.7015, 0.821], ["O", 0.4823, 0.7979, 0.1466], ["O", 0.3788, 0.7137, 0.9327], ["O", 0.7221, 0.1927, 0.1636], ["Al", 0.1041, 0.0642, 0.8146], ["O", 0.7596, 0.6022, 0.4801], ["Al", 0.5835, 0.2484, 0.1367], ["O", 0.324, 0.8057, 0.7148], ["O", 0.1479, 0.3261, 0.5423], ["O", 0.3011, 0.366, 0.3479], ["O", 0.2167, 0.87, 0.5253], ["O", 0.7637, 0.3749, 0.7571], ["O", 0.9401, 0.4692, 0.4486], ["O", 0.9177, 0.6162, 0.7053], ["O", 0.3726, 0.4334, 0.9588], ["Al", 0.1356, 0.1809, 0.282], ["Al", 0.0213, 0.9501, 0.3003], ["Al", 0.9135, 0.5306, 0.9978], ["O", 0.0569, 0.2167, 0.7938], ["Al", 0.09, 0.3258, 0.6865], ["O", 0.5851, 0.3027, 0.9941], ["O", 0.8133, 0.0516, 0.3347], ["O", 0.5903, 0.2405, 0.6258], ["O", 0.1881, 0.1384, 0.4215], ["O", 0.5716, 0.5013, 0.6035], ["O", 0.1147, 0.4925, 0.1461], ["O", 0.9905, 0.652, 0.0515], ["O", 0.929, 0.8791, 0.6768], ["Al", 0.9634, 0.7549, 0.7662], ["Al", 0.6072, 0.9303, 0.8694], ["O", 0.9688, 0.4116, 0.6599], ["Zn", 0.4756, 0.8453, 0.6442], ["Al", 0.4303, 0.6637, 0.4503], ["Al", 0.4377, 0.5738, 0.9792], ["Al", 0.7729, 0.5439, 0.1995], ["Zn", 0.8185, 0.1561, 0.4607]]}, "structure_after_r2scan": {"lattice_angstrom": [[11.455, -0.009, 0.227], [-0.009, 11.337, 0.263], [0.227, 0.263, 11.757]], "sites_fractional": [["O", 0.4346, 0.5698, 0.1378], ["O", 0.9741, 0.1829, 0.5155], ["O", 0.9204, 0.8285, 0.2857], ["Al", 0.5089, 0.3778, 0.6423], ["Al", 0.3132, 0.0355, 0.9454], ["Zn", 0.4928, 0.9812, 0.2221], ["O", 0.5769, 0.5726, 0.9104], ["O", 0.2312, 0.6996, 0.1518], ["Al", 0.7881, 0.4529, 0.4317], ["O", 0.7039, 0.456, 0.3071], ["Al", 0.8849, 0.47, 0.7681], ["Zn", 0.5074, 0.5817, 0.7546], ["O", 0.5154, 0.3617, 0.2182], ["Al", 0.0407, 0.293, 0.9198], ["Zn", 0.8017, 0.9787, 0.7282], ["O", 0.8474, 0.7789, 0.8657], ["Al", 0.2391, 0.2265, 0.0438], ["Zn", 0.1721, 0.4207, 0.2575], ["O", 0.9728, 0.2097, 0.0282], ["Al", 0.2669, 0.8931, 0.387], ["Al", 0.5498, 0.5139, 0.2364], ["Al", 0.4277, 0.835, 0.008], ["O", 0.1767, 0.338, 0.9613], ["Zn", 0.1961, 0.725, 0.5896], ["O", 0.4814, 0.6016, 0.3356], ["O", 0.7747, 0.316, 0.5016], ["Al", 0.3023, 0.3198, 0.4759], ["O", 0.3706, 0.3926, 0.5829], ["O", 0.6018, 0.9361, 0.723], ["O", 0.1611, 0.8923, 0.2834], ["O", 0.7983, 0.5532, 0.8888], ["O", 0.188, 0.5963, 0.9302], ["O", 0.3361, 0.7561, 0.3534], ["O", 0.6543, 0.6246, 0.1596], ["O", 0.8758, 0.6319, 0.2557], ["Zn", 0.6928, 0.9355, 0.4102], ["O", 0.8344, 0.4469, 0.0985], ["Al", 0.9943, 0.5572, 0.5673], ["Zn", 0.8536, 0.2794, 0.1119], ["Al", 0.1851, 0.8499, 0.1422], ["O", 0.0587, 0.2976, 0.3201], ["O", 0.2073, 0.407, 0.7472], ["Al", 0.6485, 0.7842, 0.1172], ["Al", 0.2802, 0.5125, 0.6399], ["O", 0.7718, 0.1165, 0.6358], ["O", 0.2461, 0.0144, 0.816], ["O", 0.2546, 0.2282, 0.1922], ["O", 0.6131, 0.7969, 0.9569], ["O", 0.5904, 0.0488, 0.4649], ["Al", 0.1365, 0.6077, 0.0712], ["O", 0.4657, 0.9705, 0.9303], ["Al", 0.2462, 0.4616, 0.8804], ["O", 0.3485, 0.6333, 0.5629], ["O", 0.9718, 0.4282, 0.8908], ["Al", 0.4392, 0.0675, 0.4601], ["Al", 0.3925, 0.266, 0.2703], ["O", 0.801, 0.7968, 0.0766], ["O", 0.0388, 0.0753, 0.2134], ["Al", 0.3816, 0.6845, 0.2256], ["O", 0.2971, 0.9131, 0.0526], ["O", 0.9986, 0.9553, 0.4561], ["Al", 0.9241, 0.8421, 0.5317], ["O", 0.4994, 0.3748, 0.7911], ["O", 0.3923, 0.9774, 0.3553], ["Al", 0.4557, 0.3124, 0.9227], ["O", 0.8639, 0.0093, 0.0836], ["O", 0.3349, 0.5731, 0.7723], ["O", 0.743, 0.993, 0.8864], ["Al", 0.8529, 0.9115, 0.9614], ["Al", 0.9285, 0.7587, 0.1498], ["O", 0.5492, 0.754, 0.5182], ["O", 0.12, 0.7483, 0.7638], ["Al", 0.6555, 0.6517, 0.5762], ["Al", 0.707, 0.6855, 0.8671], ["O", 0.1247, 0.0352, 0.655], ["O", 0.1686, 0.0951, 0.0104], ["O", 0.6543, 0.9255, 0.2028], ["Al", 0.7379, 0.2692, 0.6435], ["O", 0.3966, 0.0249, 0.602], ["Zn", 0.6626, 0.4193, 0.88], ["O", 0.7854, 0.8168, 0.4758], ["Al", 0.861, 0.7062, 0.3862], ["Al", 0.0156, 0.0503, 0.0559], ["Al", 0.0188, 0.3229, 0.4617], ["O", 0.1451, 0.5627, 0.5815], ["O", 0.3989, 0.2123, 0.4199], ["O", 0.4771, 0.1507, 0.1918], ["O", 0.9901, 0.9919, 0.9013], ["Zn", 0.5852, 0.0794, 0.6296], ["O", 0.6567, 0.691, 0.7229], ["O", 0.9768, 0.7022, 0.4888], ["O", 0.0441, 0.8675, 0.0948], ["Al", 0.0785, 0.0685, 0.5173], ["Al", 0.2687, 0.9546, 0.6687], ["O", 0.3669, 0.1887, 0.9611], ["Al", 0.7663, 0.0398, 0.195], ["Al", 0.263, 0.7073, 0.8255], ["O", 0.4797, 0.8008, 0.1475], ["O", 0.3795, 0.7122, 0.9385], ["O", 0.7218, 0.189, 0.164], ["Al", 0.096, 0.0577, 0.8039], ["O", 0.7624, 0.5981, 0.4763], ["Al", 0.5856, 0.25, 0.1378], ["O", 0.3353, 0.8192, 0.7288], ["O", 0.1574, 0.3113, 0.5394], ["O", 0.3039, 0.3873, 0.3391], ["O", 0.2277, 0.8799, 0.5327], ["O", 0.7656, 0.3684, 0.7531], ["O", 0.948, 0.4643, 0.4487], ["O", 0.9237, 0.6123, 0.6996], ["O", 0.3736, 0.4374, 0.965], ["Al", 0.1331, 0.1698, 0.2822], ["Al", 0.0123, 0.9473, 0.3049], ["Al", 0.9119, 0.5287, 0.9898], ["O", 0.0645, 0.2145, 0.7928], ["Al", 0.1028, 0.3246, 0.6835], ["O", 0.5874, 0.3046, 0.9947], ["O", 0.8135, 0.0467, 0.3351], ["O", 0.5856, 0.2491, 0.6284], ["O", 0.1806, 0.0952, 0.4046], ["O", 0.5766, 0.5153, 0.6096], ["O", 0.1043, 0.4746, 0.1338], ["O", 0.9853, 0.6492, 0.0472], ["O", 0.9208, 0.8712, 0.6729], ["Al", 0.9637, 0.749, 0.7641], ["Al", 0.6041, 0.9357, 0.8714], ["O", 0.977, 0.4062, 0.6565], ["Zn", 0.4866, 0.8413, 0.65], ["Al", 0.4336, 0.6823, 0.45], ["Al", 0.442, 0.5743, 0.9904], ["Al", 0.7767, 0.5402, 0.1999], ["Zn", 0.8179, 0.1459, 0.4619]]}, "run_times": ["r²SCAN and HSE06 on the channel's crystal in our DFT code (4 atoms): 11 s on 16 vCPUs (Intel Xeon).", "melt and quench of the insulator on the channel with PET-MAD, 10 runs (309 atoms): 706 to 2,311 s each on 16 vCPUs (AMD EPYC, Intel Xeon).", "r²SCAN relaxation of the stack in our DFT code, 10 runs (399 atoms): 346 to 827 s each on 16 vCPUs (AMD EPYC, Intel Xeon).", "melt, quench and vibrations of the glass with PET-MAD, on its energy's gradient, 6 runs (132 atoms): 2,473 to 5,121 s each on 4 vCPUs (AMD EPYC, Intel Xeon).", "r²SCAN relaxation of the glass in our DFT code, 6 runs (132 atoms): 145 to 935 s each on 16 vCPUs (AMD EPYC, Intel Xeon).", "levels of the glass in our DFT code, once with HSE06 and twice with dielectric-dependent PBE0, 6 runs (132 atoms): 199 to 347 s each on 16 vCPUs (AMD EPYC, Intel Xeon)."]}